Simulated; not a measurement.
{"material": "amorphous Al₆₁Nb₂₂Hf₁₇ oxide", "family": "amorphous high-κ oxides", "design": {"base": "Al", "second": "Nb", "second_percent": 22, "third": "Hf", "third_percent": 17, "fourth": null, "fourth_percent": 0, "nitrogen": 0}, "nominal_atomic_percent": {"Al": 21.75, "Hf": 6.06, "Nb": 7.84, "O": 64.35}, "method": "The learned potential PET-MAD-S 1.6 cooled 6 melts of about 101 atoms (starting temperature 3000 to 3300 K) at 66 to 73 K/ps, with its pressure corrected to DFT's, to 45% of their starting temperature, and then to 300 K in a few ps. r²SCAN+rVV10 then relaxed each glass's atoms and volume at 0 K. Springs kept the hot anions from pairing. So fast a quench leaves more disorder than a real glass has, and the composition may really crystallise or unmix. VASP then calculated the cells in r²SCAN+rVV10 at one k-point, without spin. A cell counts as relaxed if no force is over 0.15 eV/Å. A learned potential proposes how the ions follow a strain or a field, and directions in which it slides are pinned. That can leave one cell's modulus a fifth too high. The moduli are Voigt's averages, an upper bound. Neighbours are counted within 1.32 times the cation's usual distance to its three nearest anions, and their means are over the cations. The mean bond length averages each kind of bond's median. The formation energy is from the elements' crystals and molecules, whose runs had their own cutoff and k-meshes, with no correction. The electrons' responses are plain r²SCAN's. The spectrum is of independent electrons on a finer mesh, with the empty bands raised by HSE06's shift. Tauc's line is fitted where α is 30,000 to 200,000 per cm, and no gap is given where it ends well below the cells' lowest transitions. The index is at 633 nm, from ε∞ in a finite field, with that spectrum's dispersion.", "check_against_measurements": {"summary": "Against measurements on dense films and bulk glasses of oxides and oxynitrides, this method's mean error, and its root-mean-square error in a change, were: density 1% low and 5% (45 cases); Young's modulus 18% low and 21% (29 cases); index 1% high and 3% (34 cases); dielectric constant κ 3% low and 37% (76 cases); Tauc gap 13% low and 23% (31 cases, and 1 with no value). Over amorphous materials of all sorts, they were 1% high and 2% for 50 bond lengths, and 1% high and 13% for 53 coordination numbers. No formation energy or thermal conductivity was compared.", "properties": {"density": {"bar": "met", "least_change_taken_as_resolved": "12%"}, "Young's modulus": {"bar": "missed, with an error in a change of 21% (23% among films), against a bar of 11% and 64% for predicting no change", "least_change_taken_as_resolved": "26%"}, "refractive index": {"bar": "missed, with an error in a change of 4.1% among films, against a bar of 3.5% and 19% for predicting no change", "least_change_taken_as_resolved": "7%"}, "dielectric constant κ": {"bar": "missed, with an error in a change of 37% (45% among films), against a bar of 15% and 90% for predicting no change", "least_change_taken_as_resolved": "57%"}, "Tauc gap": {"bar": "missed, with an error in a change of 23%, against a bar of 9% and 39% for predicting no change", "least_change_taken_as_resolved": "26%"}, "mean bond length": {"bar": "missed, with an error in a change of 2.7% among films, against a bar of 2% and 22% for predicting no change", "least_change_taken_as_resolved": "4%"}, "mean coordination number": {"bar": "missed, with an error in a change of 13% (15% among films), against a bar of 10% and 69% for predicting no change", "least_change_taken_as_resolved": "17%"}}}, "density_g_per_cm3": {"mean": 4.847, "standard_error": 0.037, "cells": 6}, "youngs_modulus_gpa": {"mean": 135.871, "standard_error": 3.567, "cells": 6}, "refractive_index": {"mean": 1.914, "standard_error": 0.011, "cells": 4}, "static_dielectric_constant": {"mean": 13.427, "standard_error": 1.079, "cells": 4}, "tauc_gap_ev": {"mean": 4.495, "standard_error": 0.087, "cells": 4}, "mean_coordination": {"mean": 5.088, "standard_error": 0.038, "cells": 6}, "mean_bond_length_angstrom": {"mean": 1.912, "standard_error": 0.005, "cells": 6}, "formation_energy_ev_per_atom": {"mean": -3.207, "standard_error": 0.005, "cells": 6}, "reuss_lower_bound_on_youngs_modulus_gpa": 124.347, "neighbours": {"Al": {"O": {"number": 4.614, "median_distance_angstrom": 1.813}}, "Hf": {"O": {"number": 6.278, "median_distance_angstrom": 2.104}}, "Nb": {"O": {"number": 5.5, "median_distance_angstrom": 1.975}}, "O": {"Al": {"number": 1.562, "median_distance_angstrom": 1.813}, "Hf": {"number": 0.579, "median_distance_angstrom": 2.104}, "Nb": {"number": 0.677, "median_distance_angstrom": 1.975}}}, "spectrum": {"note": "Near and below the gap it includes the defect states that so fast a quench leaves.", "photon_energy_ev": [3.5, 4.0, 4.5, 5.0, 5.5, 6.0, 6.5, 7.0, 7.5], "epsilon_2": [0.0, 0.002, 0.035, 0.251, 0.874, 1.829, 2.468, 2.681, 2.842]}, "notes_on_the_results": {"remarks": ["HSE06's highest filled and lowest empty levels at Γ, which may be a defect's, lie 4.49, 4.11, 3.96, 4.54 eV apart in the cells. It puts the six levels on each side of the gap 1.16 eV further apart, on average, than r²SCAN does.", "Tauc's line is fitted to the cells' mean r²SCAN spectrum of independent electrons, raised by that much, where α is 30,000 to 200,000 cm⁻¹. α first reaches 10,000 cm⁻¹ at 4.70 eV and 100,000 cm⁻¹ at 5.50 eV.", "The cells' own indices are 1.913, 1.883, 1.935, 1.924, and those cells' mean density is 4.870 g/cm³."]}, "run_times": ["melt and quench on the learned potential PET-MAD-S 1.6 (with VASP's single points, to correct its pressure), 6 runs (101 atoms): 3,807 to 4,363 s each on 4 vCPUs (Intel Xeon).", "r²SCAN+rVV10 relaxation in VASP, 6 runs (101 atoms): 318 to 617 s each on 16 vCPUs (AMD EPYC, Intel Xeon).", "r²SCAN response to a field in VASP, 4 runs (101 atoms): 1,730 to 1,880 s each on 16 vCPUs (AMD EPYC).", "r²SCAN+rVV10 force constants in VASP, 4 runs (101 atoms): 677 to 873 s each on 16 vCPUs (AMD EPYC, Intel Xeon).", "r²SCAN+rVV10 elastic constants in VASP, 6 runs (101 atoms): 851 to 1,179 s each on 16 vCPUs (AMD EPYC, Intel Xeon).", "HSE06 levels in VASP, 4 runs (101 atoms): 129 to 220 s each on 16 vCPUs (AMD EPYC, Intel Xeon).", "r²SCAN optical spectrum in VASP, 4 runs (101 atoms): 590 to 790 s each on 16 vCPUs (AMD EPYC)."]}